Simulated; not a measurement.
{"formula": "ScFeGa", "space_group": "Imma", "property": "relaxed structure and formation energy", "method": {"name": "r²SCAN", "program": "dft", "known_error": "On magnetic metals in our tests, it missed measured formation enthalpies by 0.08 eV per atom and volumes by 2% on average. Its competing phases and elements may have used any of our builds. Put on one zero, their energies agreed within 0.13 meV per atom in nine of ten, but about one magnetic run in fifty ended in another state."}, "notes": ["A learned potential took the relaxation's first steps, and DFT finished it. No distortion of lower symmetry was looked for, except any that an order of spins or orbitals brings, so the crystal may be unstable against one.", "The hull is built from a list of measured and predicted phases of these elements, in the same method. Most of those were relaxed by a learned potential and then loosely by DFT, which in a few left the potential's cell as it was.", "In our tests the cohesive energies of 22 transition metals missed by 0.4 eV per atom on average, and a compound carries its elements' errors in proportion.", "The states at the Fermi level are averaged over about 0.1 eV.", "The formation energy is relative to hcp Sc (ferromagnetic in r²SCAN, unlike the real metal; the moments lower that metal by about 40 meV per Sc atom), ferromagnetic bcc Fe and α-Ga.", "r²SCAN puts the magnetic metals Cr, Fe and Co too low in energy beside many of their compounds, so one that has been made can seem unstable, most of all where that element is among its competing phases. In our tests, the formation energies of CoSb, Co₂P, Zr₂Co, HfCo₂, FeGe, FeSi and Cr₃Si lay about 0.1 to 0.2 eV per atom above measured ones, but those of Pt's alloys with Cr or Fe (CrPt₃, FePt, FePt₃ and Fe₃Pt) lay about as far below.", "r²SCAN can give a metal moments that are too large, or that the real one lacks, and can choose the wrong order."], "values": {"formation_energy_eV_per_atom": -0.42, "energy_above_hull_meV_per_atom": 35, "cohesive_energy_eV_per_atom": 4.26, "band_gap_eV": 0.0, "states_at_fermi_level_per_eV_per_atom": 0.61, "unenhanced_sommerfeld_coefficient_mJ_per_K2_per_mol_of_atoms": 1.45, "density_g_per_cm3": 5.98, "volume_Å3_per_atom": 15.78, "magnetic_order": "ferromagnetic", "kind_of_order_is_decided_in_this_method": true, "net_moment_μB_per_formula_unit": 1.65, "dimensions_of_bonding": 3, "is_polar": false, "nearest_neighbours_Å": {"Fe–Fe": 2.53, "Fe–Ga": 2.55, "Sc–Fe": 2.92}, "neighbours": {"Sc": "6 Fe (2 at 2.92 and 4 at 3.05 Å), 6 Ga (4 at 2.97 and 2 at 3.05 Å) and 4 Sc (2 at 3.09 and 2 at 3.18 Å)", "Fe": "2 Fe at 2.53 Å, 4 Ga at 2.55 Å and 6 Sc (2 at 2.92 and 4 at 3.05 Å) [icosahedron]", "Ga": "4 Fe at 2.55 Å, 2 Ga at 2.60 Å and 6 Sc (4 at 2.97 and 2 at 3.05 Å) [icosahedron]"}, "lowest_mixture_of_other_formulas": [{"formula": "ScGa", "space_group": "Cmcm", "share_of_atoms": 0.667, "formation_energy_eV_per_atom": -0.683, "structure_is_from": "the Materials Project"}, {"formula": "Fe", "share_of_atoms": 0.333}], "energy_above_that_mixture_meV_per_atom": 35}, "structure": {"cell": {"a": 5.059, "b": 5.204, "c": 7.193}, "sites": [["Sc", "4e", 0, 0.25, 0.6164], ["Fe", "4c", 0.25, 0.25, 0.25], ["Ga", "4a", 0, 0, 0]], "relaxed_in": "r²SCAN", "before_relaxation": {"source": "a calculated one from the Alexandria database", "space_group": "Imma", "cell": {"a": 5.084, "b": 5.221, "c": 7.056}, "sites": [["Sc", "4e", 0, 0.25, 0.6135], ["Fe", "4c", 0.25, 0.25, 0.25], ["Ga", "4a", 0, 0, 0]]}}, "notes_on_the_results": {"notes": ["Another structure of this formula, one built by analogy with a form of ScFeAl, in space group Amm2, lies 2 meV per atom above the crystal, which counts as a tie, and has nearly the same volume."]}, "run_times": {"relaxation_and_ground_state": ["The learned potential PET-OMat, first guess at the structure, which DFT may not use (6 atoms): 13 s on 4 vCPUs (Intel Xeon).", "r²SCAN single point, 2 runs (6 atoms, spin-polarised): 14 s (5×5×5 k-mesh) and 39 s (8×8×8 k-mesh, light settings) on 4 vCPUs (AMD EPYC).", "r²SCAN relaxation, 4 runs (spin-polarised): from 13 s (6 atoms, 432 k-points, 6 steps) to 79 s (24 atoms, 120 k-points, 5 steps) on 16 vCPUs (AMD EPYC), summing to 2.3 min.", "r²SCAN single point, 4 runs (6 atoms): from 9 s (8×8×8 k-mesh, light settings) to 33 s (10×10×10 k-mesh, spin-polarised) on 4 vCPUs (AMD EPYC), summing to 79 s.", "r²SCAN single point, 11 runs (spin-polarised): from 8 s (6 atoms, 1,024 k-points) to 65 s (24 atoms, 256 k-points) on 16 vCPUs (AMD EPYC), summing to 3.8 min.", "r²SCAN single point with band energies (6 atoms, 1,024 k-points, bands at 371 k-points, spin-polarised): 22 s on 16 vCPUs (AMD EPYC).", "Together these used 1.9 vCPU-hours."]}}